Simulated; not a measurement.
{"formula": "Li3MnV(PO4)2F2", "space_group": "P-1", "property": "Bader charges", "method": {"name": "r²SCAN+U (U = 1.7 eV on Mn and 1 eV on V), with Bader's analysis of the density", "program": "our DFT code", "known_error": "In our tests on over 100 crystals, our DFT code's and VASP's mean charges of an element differed by 0.01 e in the median, and by about 0.3 e at most, in perchlorates, where our DFT code's match a calculation with all the electrons."}, "notes": ["Sites are numbered by element in the order of the structure's list, and are given only where an element's atoms differ by 0.05 e or more.", "A Bader charge is not an oxidation state: in a salt it's usually smaller, and in an alloy it also counts how the atoms share the space.", "Our own script averages the atoms' charges, and gives any maximum of the density on a bond between two like atoms of a non-metal or metalloid to those atoms.", "The remaining notes are on the crystal's structure and ground state.", "In our tests on oxides, the gap in r²SCAN with a U missed measured ones by 0.5 eV on average, and was about as often too wide as too narrow.", "r²SCAN+U can choose the wrong magnetic order, or give one to a crystal that really has none."], "structure": {"cell": {"a": 5.201, "b": 5.344, "c": 7.325, "alpha": 107.56, "beta": 107.47, "gamma": 96.55}, "sites": [["Li", "1a", 0, 0, 0], ["Li", "2i", 0.2467, 0.4088, 0.3534], ["Mn", "1d", 0.5, 0, 0], ["V", "1f", 0.5, 0, 0.5], ["P", "2i", 0.155, 0.3596, 0.739], ["O", "2i", 0.1422, 0.7607, 0.4254], ["O", "2i", 0.1546, 0.6571, 0.8357], ["O", "2i", 0.2169, 0.2167, 0.8919], ["O", "2i", 0.3641, 0.3324, 0.6218], ["F", "2i", 0.3434, 0.085, 0.2439]], "relaxed_in": "r²SCAN+U (U = 1.7 eV on Mn and 1 eV on V)", "starting_structure": "a calculated one from the Alexandria database"}, "values": {"mean_charges_e": {"Li": 0.91, "Mn": 1.62, "V": 2.06, "P": 3.88, "O": -1.56, "F": -0.83}, "charges_of_unlike_sites_e": {"O1": -1.52, "O2": -1.59, "O3": -1.58, "O4": -1.55}, "mean_basin_volumes_Å3": {"Li": 3.0, "Mn": 9.5, "V": 8.1, "P": 2.8, "O": 15.3, "F": 12.9}}, "ground_state": {"method": "r²SCAN+U", "program": "our DFT code", "energy_above_hull_meV_per_atom": 36, "magnetic_order": "antiferromagnetic"}, "run_times": {"this_property": ["Our DFT code, r²SCAN+U single point with Bader charges (34 atoms, 120 k-points, spin-polarised): 2.1 min on 16 vCPUs (Intel Xeon)."]}}